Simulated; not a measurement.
{"material": "amorphous SiO₂/largely crystalline HfO₂ with an oxide layer of 50% Be and 50% In", "family": "dipole layers between amorphous silica and largely crystalline hafnia", "design": {"dopant": "Be", "codopant": "In", "share": 50}, "added_cations_1e14_per_cm2": {"Be": 3.63, "In": 3.63}, "method": "Learned potentials made this structure. NEP89 quenched the two films, and PET-MAD relaxed them, and then, with every mass set to 25 u, melted the middle of the stack at 5000 K, held it at 3200 K for 4.5 ps, cooled it to 1400 K in 9 ps and then to 100 K, and relaxed it. r²SCAN at 500 eV (PAW, Γ point, dipole correction) then relaxed it for up to 12 steps, towards 0.12 eV/Å. Atoms tagged 0 stayed where the potentials put them, and those tagged 2 moved as one body. The undoped stacks' and crystalline oxides' values were calculated beforehand in the DFT code, with the same PAW files. A threshold shift is the vacuum step of a blank, which is the same stack with a layer of HfO₂, less this stack's.", "check_against_measurements": "This method missed its check: for six elements, differences between mean shifts were 0.32 V off, where 0.25 was allowed and predicting no change gives 0.44. That supports a large change's direction, and not its size. The other quantities are unchecked. No measured shift was compared for Be. No measured shift was compared for In.", "limits": "There is no silicon channel, gate metal or fixed charge, and the layer was put at the interface by hand. The potentials have no explicit long-range electrostatics. PET-MAD's energies favour large dipoles more than r²SCAN's do, so it probably exaggerates differences between layers. The slab's free faces can set its gap. The melt's height is fixed by an assumed volume for each oxide, which the added thickness mostly repeats.", "note": "This is one small glass. Its step scatters from glass to glass by 0.6 to 1.2 V, depending on the layer, so only the mean of many is a prediction. A state's shares are as the DFT code divides it among the atoms, and another division would give other shares.", "zero_of_the_shifts": "The blank only adds HfO₂ to HfO₂, which should shift nothing, yet its vacuum step lies 0.26 ± 0.05 V from that of the stack with no layer, for an unknown cause. So the zero of these shifts is unsure by about that much, and those from the blank were mostly more negative than the measured ones. This layer's mean shift is negative from the blank and positive from the stack with no layer, so the calculation doesn't show which way it moves a threshold.", "threshold_shift_of_all_cells_V": {"mean": -0.078, "standard_error": 0.077, "cells": 125, "mean_from_the_stack_with_no_layer": 0.182}, "r2SCAN": {"vacuum_step_hafnia_less_silica_eV": -1.724, "slab_gap_eV": 3.073, "highest_filled_state_shares": {"O": 0.94, "Si": 0.04, "Hf": 0.0, "Be": 0.02, "In": 0.0}, "lowest_empty_state_shares": {"O": 0.51, "Si": 0.04, "Hf": 0.1, "Be": 0.01, "In": 0.34}, "threshold_shift_V": 0.101, "largest_force_left_eV_per_angstrom": 0.099, "dopants": {"Be": {"effective_coordination_number": 3.43, "oxygen_bond_angstrom": 1.611, "share_of_its_oxygens_on_Si": 0.14, "share_of_its_oxygens_on_Hf": 0.86}, "In": {"effective_coordination_number": 4.29, "oxygen_bond_angstrom": 2.109, "share_of_its_oxygens_on_Si": 0.63, "share_of_its_oxygens_on_Hf": 0.58}}, "Si_O_Si_bridges": 39, "oxygens_on_one_Si": 18, "O_O_bonds": 0}, "structure_from_the_learned_potentials": {"cell_angstrom": [10.5, 10.5, 28.0], "elements": "O Si O Si O O O Si Si Si Si O O O O O O O Si O O O O O O O O Si Si O O O Si Si Si Si O O O O O Si O Si Si O O Si O O O Si Si Si O O Si O O O O O O O O O O Si Si O O Si O O O O Hf O Hf O Hf O O O O O O O Hf O O O O Hf O Hf Hf Hf Hf Hf O O O O O O O O Hf Hf O O O O O O O O Hf Hf O O Hf O Hf O O Hf O Hf O Hf O O Hf O Hf O Hf Hf O Hf O O O Be In Be In O O O O In Be O Be O O O O In", "tags": "111000110111011110001100110111010010110011110001111000000001000001000001122112111111121221121221221122221211112111222112122222222112112122121122111111111111111111", "positions_angstrom": [[5.281, 4.125, 16.83], [4.41, 5.082, 11.263], [6.914, 2.668, 9.877], [8.991, 2.382, 6.271], [5.299, 9.043, 7.17], [9.316, 6.219, 5.185], [9.471, 8.001, 14.295], [7.428, 10.164, 11.218], [4.609, 7.704, 7.753], [0.715, 5.408, 10.21], [6.362, 2.512, 11.405], [1.88, 9.611, 9.582], [9.418, 9.768, 7.532], [4.107, 0.791, 13.184], [7.052, 5.915, 9.823], [1.439, 6.927, 10.227], [4.19, 5.123, 9.66], [3.86, 3.095, 8.058], [1.38, 1.75, 6.63], [6.755, 5.609, 5.177], [3.169, 5.261, 12.276], [4.94, 7.68, 9.344], [10.026, 8.776, 5.184], [5.055, 3.831, 5.918], [6.32, 0.862, 11.596], [8.34, 0.491, 10.084], [8.08, 2.36, 7.624], [6.141, 7.212, 10.354], [4.312, 9.875, 13.828], [5.843, 9.688, 14.548], [10.437, 7.407, 7.382], [8.3, 9.839, 12.577], [5.292, 5.45, 5.851], [2.692, 6.386, 6.202], [2.494, 0.611, 9.308], [8.342, 5.941, 8.81], [5.431, 6.323, 11.586], [9.76, 5.516, 9.456], [0.071, 2.704, 6.543], [8.96, 0.892, 5.566], [1.772, 4.375, 9.484], [0.307, 7.115, 14.773], [0.42, 4.806, 11.634], [1.081, 8.513, 10.464], [9.948, 10.167, 6.034], [8.339, 5.241, 7.37], [8.464, 3.611, 5.352], [7.577, 1.482, 8.948], [6.787, 8.667, 10.863], [1.071, 8.894, 12.024], [4.876, 3.406, 11.492], [4.161, 2.634, 6.536], [5.199, 0.071, 7.685], [8.218, 5.172, 5.751], [0.951, 0.298, 6.031], [2.693, 2.35, 5.864], [10.4, 7.28, 5.752], [2.547, 5.174, 7.295], [3.906, 0.121, 8.663], [10.077, 8.669, 9.875], [8.208, 7.57, 8.651], [5.4, 6.366, 7.218], [3.919, 6.022, 5.167], [6.625, 0.3, 8.392], [1.715, 1.569, 8.193], [2.543, 1.459, 10.645], [4.995, 1.237, 6.559], [9.597, 8.398, 8.382], [3.162, 4.442, 8.622], [3.12, 7.67, 7.096], [1.366, 6.71, 5.35], [3.945, 4.342, 15.816], [5.885, 6.522, 19.043], [1.883, 9.637, 22.828], [1.884, 6.139, 22.833], [3.627, 5.849, 15.429], [6.515, 3.885, 14.408], [1.881, 2.636, 22.829], [4.096, 1.168, 18.804], [3.543, 9.913, 15.315], [3.915, 7.157, 18.698], [10.485, 2.843, 19.09], [2.733, 2.498, 19.01], [8.442, 7.04, 18.036], [1.693, 3.295, 13.485], [4.288, 4.389, 20.819], [1.964, 7.803, 18.357], [9.537, 4.395, 20.818], [3.033, 7.888, 22.404], [2.994, 10.115, 17.838], [4.586, 7.779, 17.012], [9.541, 7.887, 20.819], [7.078, 8.997, 16.696], [3.03, 0.887, 22.401], [6.808, 0.89, 21.016], [10.439, 7.336, 17.89], [0.447, 9.637, 21.299], [5.698, 6.139, 21.303], [7.295, 8.522, 18.751], [5.093, 9.63, 16.64], [9.534, 0.894, 20.816], [1.563, 4.389, 21.014], [9.574, 9.641, 22.767], [9.572, 2.642, 22.769], [0.214, 5.474, 18.898], [9.576, 6.139, 22.775], [1.497, 8.251, 14.845], [5.656, 2.438, 19.222], [9.928, 0.83, 18.535], [6.763, 2.59, 17.555], [6.812, 4.39, 21.013], [8.02, 4.082, 18.262], [7.146, 2.441, 15.511], [2.473, 3.647, 16.395], [4.284, 0.888, 20.819], [7.135, 6.138, 22.832], [4.325, 9.64, 22.777], [3.142, 5.402, 18.512], [1.018, 2.461, 15.214], [8.279, 0.889, 22.401], [0.677, 9.841, 19.254], [4.325, 6.136, 22.772], [8.284, 7.888, 22.403], [1.568, 7.888, 21.013], [3.03, 4.386, 22.403], [7.131, 2.641, 22.83], [6.815, 7.887, 21.015], [5.694, 2.64, 21.303], [7.134, 9.638, 22.829], [7.832, 9.213, 14.799], [8.815, 0.29, 14.979], [5.696, 9.638, 21.304], [8.44, 1.478, 17.357], [8.533, 9.886, 18.995], [0.445, 2.639, 21.3], [1.09, 0.564, 14.387], [8.282, 4.389, 22.402], [1.559, 0.888, 21.012], [1.583, 9.957, 16.063], [0.447, 6.14, 21.303], [9.711, 2.847, 15.278], [1.783, 4.06, 18.389], [4.29, 7.894, 20.822], [4.321, 2.638, 22.771], [7.133, 3.26, 12.602], [8.628, 1.758, 15.686], [6.932, 5.672, 17.336], [9.45, 4.226, 19.156], [3.114, 2.32, 12.358], [0.048, 6.395, 16.198], [4.526, 3.577, 14.471], [5.236, 1.112, 17.113], [3.973, 8.524, 13.052], [10.313, 9.877, 13.213], [1.274, 4.746, 12.849], [0.86, 1.205, 16.936], [1.933, 9.294, 18.65], [10.488, 9.1, 16.877], [5.5, 9.567, 19.02], [1.031, 6.026, 13.812], [7.102, 5.538, 15.282], [3.049, 6.875, 13.756]]}, "structure_after_r2SCAN": {"cell_angstrom": [10.5, 10.5, 28.0], "elements": "O Si O Si O O O Si Si Si Si O O O O O O O Si O O O O O O O O Si Si O O O Si Si Si Si O O O O O Si O Si Si O O Si O O O Si Si Si O O Si O O O O O O O O O O Si Si O O Si O O O O Hf O Hf O Hf O O O O O O O Hf O O O O Hf O Hf Hf Hf Hf Hf O O O O O O O O Hf Hf O O O O O O O O Hf Hf O O Hf O Hf O O Hf O Hf O Hf O O Hf O Hf O Hf Hf O Hf O O O Be In Be In O O O O In Be O Be O O O O In", "tags": "111000110111011110001100110111010010110011110001111000000001000001000001122112111111121221121221221122221211112111222112122222222112112122121122111111111111111111", "positions_angstrom": [[5.502, 3.895, 16.664], [4.49, 4.993, 11.224], [7.027, 2.648, 9.869], [8.991, 2.382, 6.271], [5.299, 9.043, 7.17], [9.316, 6.219, 5.185], [9.624, 7.872, 14.208], [7.495, 10.109, 11.169], [4.609, 7.704, 7.753], [0.719, 5.376, 10.192], [6.483, 2.468, 11.382], [1.871, 9.603, 9.545], [9.418, 9.768, 7.532], [4.251, 0.634, 13.1], [7.048, 5.9, 9.808], [1.461, 6.885, 10.181], [4.223, 5.093, 9.639], [3.86, 3.095, 8.058], [1.38, 1.75, 6.63], [6.755, 5.609, 5.177], [3.235, 5.106, 12.226], [4.928, 7.667, 9.349], [10.026, 8.776, 5.184], [5.055, 3.831, 5.918], [6.421, 0.824, 11.571], [8.399, 0.43, 10.028], [8.08, 2.36, 7.624], [6.134, 7.188, 10.347], [4.466, 9.709, 13.71], [6.0, 9.487, 14.42], [10.437, 7.407, 7.382], [8.394, 9.754, 12.503], [5.292, 5.45, 5.851], [2.692, 6.386, 6.202], [2.495, 0.605, 9.303], [8.342, 5.941, 8.81], [5.453, 6.27, 11.577], [9.753, 5.511, 9.464], [0.071, 2.704, 6.543], [8.96, 0.892, 5.566], [1.775, 4.348, 9.464], [0.453, 6.987, 14.678], [0.448, 4.748, 11.61], [1.116, 8.47, 10.421], [9.948, 10.167, 6.034], [8.339, 5.241, 7.37], [8.464, 3.611, 5.352], [7.624, 1.446, 8.928], [6.799, 8.63, 10.854], [1.153, 8.816, 11.988], [5.001, 3.344, 11.434], [4.161, 2.634, 6.536], [5.199, 0.071, 7.685], [8.218, 5.172, 5.751], [0.951, 0.298, 6.031], [2.693, 2.35, 5.864], [10.4, 7.28, 5.752], [2.547, 5.174, 7.295], [3.906, 0.121, 8.663], [10.094, 8.636, 9.876], [8.208, 7.57, 8.651], [5.4, 6.366, 7.218], [3.919, 6.022, 5.167], [6.625, 0.3, 8.392], [1.715, 1.569, 8.193], [2.577, 1.44, 10.653], [4.995, 1.237, 6.559], [9.597, 8.398, 8.382], [3.162, 4.442, 8.622], [3.12, 7.67, 7.096], [1.366, 6.71, 5.35], [4.124, 4.15, 15.709], [6.13, 6.291, 18.995], [2.161, 9.411, 22.766], [2.162, 5.913, 22.77], [3.835, 5.667, 15.327], [6.679, 3.722, 14.418], [2.159, 2.41, 22.766], [4.383, 0.904, 18.75], [3.728, 9.719, 15.209], [4.154, 6.921, 18.642], [10.747, 2.608, 19.027], [3.017, 2.244, 18.925], [8.675, 6.85, 17.993], [1.798, 3.185, 13.424], [4.566, 4.163, 20.756], [2.208, 7.558, 18.322], [9.815, 4.169, 20.755], [3.312, 7.662, 22.342], [3.247, 9.882, 17.731], [4.859, 7.57, 16.977], [9.819, 7.661, 20.757], [7.294, 8.834, 16.575], [3.308, 0.661, 22.339], [7.087, 0.664, 20.953], [10.677, 7.112, 17.831], [0.726, 9.411, 21.236], [5.976, 5.913, 21.241], [7.505, 8.345, 18.62], [5.281, 9.42, 16.509], [9.812, 0.668, 20.754], [1.841, 4.163, 20.952], [9.852, 9.415, 22.704], [9.85, 2.416, 22.706], [0.473, 5.24, 18.803], [9.854, 5.913, 22.712], [1.658, 8.104, 14.778], [5.92, 2.205, 19.15], [10.193, 0.582, 18.455], [7.013, 2.362, 17.478], [7.091, 4.164, 20.95], [8.287, 3.851, 18.206], [7.363, 2.233, 15.434], [2.677, 3.472, 16.323], [4.562, 0.662, 20.756], [7.413, 5.912, 22.769], [4.603, 9.414, 22.714], [3.42, 5.156, 18.431], [1.191, 2.325, 15.148], [8.558, 0.663, 22.338], [0.975, 9.649, 19.205], [4.603, 5.91, 22.71], [8.562, 7.662, 22.34], [1.846, 7.662, 20.95], [3.308, 4.16, 22.34], [7.41, 2.415, 22.767], [7.093, 7.661, 20.952], [5.972, 2.414, 21.24], [7.412, 9.412, 22.767], [7.995, 9.058, 14.666], [9.041, 0.113, 14.888], [5.974, 9.412, 21.241], [8.679, 1.252, 17.291], [8.789, 9.646, 18.928], [0.723, 2.413, 21.237], [1.291, 0.447, 14.308], [8.56, 4.163, 22.34], [1.837, 0.662, 20.95], [1.79, 9.813, 15.962], [0.725, 5.914, 21.24], [9.892, 2.692, 15.254], [2.058, 3.81, 18.341], [4.568, 7.668, 20.759], [4.6, 2.412, 22.708], [7.257, 3.193, 12.584], [8.841, 1.566, 15.621], [7.196, 5.451, 17.312], [9.725, 3.986, 19.09], [3.284, 2.232, 12.363], [0.196, 6.265, 16.104], [4.665, 3.365, 14.356], [5.505, 0.863, 17.043], [4.091, 8.37, 12.938], [10.42, 9.86, 13.139], [1.384, 4.629, 12.766], [1.1, 1.045, 16.861], [2.173, 9.06, 18.526], [10.772, 8.942, 16.896], [5.733, 9.384, 18.982], [1.184, 5.896, 13.74], [7.335, 5.356, 15.261], [3.193, 6.724, 13.686]]}, "run_times": ["melt and quench of 2 cells with the learned potential PET-MAD, 64 runs (162 atoms): 2,107 to 5,176 s each on 4 vCPUs (AMD EPYC, Intel Xeon).", "r²SCAN relaxation, 128 runs (162 atoms): 114 to 849 s each on 16 vCPUs (AMD EPYC, Intel Xeon).", "HSE06 single point, 4 runs (162 atoms): 663 to 802 s each on 16 vCPUs (Intel Xeon)."]}